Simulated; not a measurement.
{"fragment": "Rh(cyclo[CCHCHCHCH])(C2H4)2", "formula": "RhC9H12", "face": "Rh(111)", "about": "Part of a network of reactions for the thermal atomic layer deposition of Rh on itself. The slab was cut from the crystal at rev-vdW-DF2's lattice (a = 3.811 Å), and is 6.6 Å thick, with its lowest 50% of atoms held. In rev-vdW-DF2's tests of this slab with Cl, CO and an adatom, a finer k-mesh than the energies' moved an energy of adsorption by up to 0.01 eV (0.6%), a wider cell (where the site was the same) by 0.04 eV (2.1%), and more held layers by 0.06 eV (3.0%), where the percentages are of those energies' mean size. The clean slab has no moment in rev-vdW-DF2, but r²SCAN+rVV10 has a magnetic state that is 3 meV an atom lower, which isn't used.", "method": "Plane-wave PAW DFT. rev-vdW-DF2 made the structures and vibrations, from starts that learned potentials proposed, and r²SCAN+rVV10, optB88-vdW and RPBE are single points on those structures. optB88-vdW is close kin to rev-vdW-DF2, so their agreement shows little, and RPBE has no dispersion, so it binds large fragments too weakly. A star marks what is adsorbed. Each fragment is alone in its cell on a clean face, where a film that grows is crowded and rough. Energies are electronic, with no zero-point energy unless they say so. The slab is Rh100, with its lowest 50 atoms held, in a cell of 1.57 nm² by 25 Å, with a dipole correction. Its k-mesh is 2×2 shifted for structures and 3×3 for energies, which are extrapolated from a Gaussian smearing of 0.2 eV. Each energy had a search for lower electronic states. rev-vdW-DF2's also tested for a magnet, and the other methods have spin only where it found one. Free molecules and solids were relaxed in rev-vdW-DF2 too, in cells and meshes of their own, and each method has one cutoff for them and the slab. Atoms count as bonded within 1.22 times the sum of their covalent radii plus 0.1 Å, and hollows of different stacking aren't told apart. Wavenumbers are with the slab held still, so by the reduced mass the stretch of a bond to one of its atoms is too low, by up to about half where that atom is much the lighter.", "search": "The learned potential PET-MAD relaxed 112 starts, which were made by docking it at random sites. It then tried 96 changes to the lowest. Another learned potential relaxed 144 more starts. DFT relaxed 4 of the proposed structures.", "known_errors": ["Against 9 binding energies of H, O and small molecules on Ru, Rh and Ir, derived from measurements, the mean absolute error was 0.33 eV (29% of the mean size) in rev-vdW-DF2, 0.49 (43%) in r²SCAN+rVV10, 0.33 (29%) in optB88-vdW and 0.29 (25%) in RPBE. In rev-vdW-DF2, all of them were too strong. RPBE's error is mostly that of NH₃ and two alkanes, which it binds too weakly or not at all. In rev-vdW-DF2, 7 differences between them of over 0.2 eV (0.61 on average) were 25% off, and 100% had the right sign. So rev-vdW-DF2 missed our pass mark (0.2 eV and 25%, with differences under 50% off and 85% right in sign). Trends between faces are barely tested. No measured case had a halogen, a precursor or a large ligand, or was on Mo or a compound.", "In all 26 whole reactions that were checked against tabulated enthalpies (of metal halides, carbonyls and RuO₄), all four methods put the way from the gaseous precursor to the film too far uphill, by a mean 1.6 to 1.9 eV a molecule (47% to 57% of the mean size). Their spread doesn't show this error, and how it's shared among the steps is unknown.", "A random 75 early fragments were searched again, about three times as hard and from another seed. In rev-vdW-DF2 that found a state over 0.1 eV lower (3% of a mean formation energy) in 6 of them, by at most 0.8 eV. The larger ones among them had had about 50 to 65 starts on PET-MAD, where later ones have 112."], "first_starts_that_became_something_else_on_PET-MAD": {"Rh(cyclo[CCHCHCHCH])(C2H4)* + C2H4*": 4, "Rh(cyclo[C(CH2CH2)CHCHCHCH])(C2H4)*": 1, "Rh(cyclo[CCHCCHCH])(C2H4)* + C2H4* + H*": 1}, "formation_energy_eV": {"reaction": "Rh(solid) + 9 CH4(g) → Rh(cyclo[CCHCHCHCH])(C2H4)2* + 12 H2(g)", "rev-vdW-DF2": 7.77, "r²SCAN+rVV10": 8.42, "optB88-vdW": 7.8, "RPBE": 11.08, "range": "3.31 eV, 38% of their mean size (0.65 eV without RPBE)", "signs": "agree"}, "in_rev-vdW-DF2": {"bonded": "Rh to 3 Rh; C to 1 Rh (×6)", "bonds_to_the_slab_Å": {"Rh1–Rh(s)": [2.63, 2.66, 2.71], "C5–Rh(s)": [2.17], "C14–Rh(s)": [2.05], "C15–Rh(s)": [2.21], "C17–Rh(s)": [2.17], "C19–Rh(s)": [2.23], "C21–Rh(s)": [2.16]}, "own_bonds_Å": {"Rh1–C2": 2.08, "C2–C5": 1.46, "Rh1–C8": 2.2, "Rh1–C11": 2.16, "C8–C11": 1.4, "Rh1–C14": 2.01, "C14–C15": 1.49, "C15–C17": 1.44, "C17–C19": 1.48, "C14–C21": 1.49, "C19–C21": 1.44}, "bader_charge_e": -0.08, "bader_charges_e": {"Rh1": 0.39, "C2": -0.1, "C5": -0.13, "C8": -0.09, "C11": -0.09, "C14": -0.16, "C15": -0.1, "C17": -0.08, "C19": -0.09, "C21": -0.1}, "work_function_eV": {"clean": 5.42, "with_it": 4.42}, "d_band_centre_of_the_bonded_atoms_when_clean_eV": -1.77, "largest_move_of_a_slab_atom_Å": 0.25, "wavenumbers_cm-1": "59 61 79 103 110 126 134 148 160 212 217 271 313 345 356 367 400 426 487 539 568 613 638 693 743 755 767 770 796 837 863 896 912 922 930 937 945 985 986 1007 1038 1081 1088 1177 1190 1218 1223 1268 1303 1323 1333 1390 1420 1496 2749 2896 2935 3010 3016 3033 3064 3078 3082 3088 3097 3119", "poses_and_their_eV_above_it_on_the_structures_mesh": [["Rh to 3 Rh; C to 1 Rh (×6)", 0.0], ["Rh to 3 Rh; C to 1 Rh (×5)", 0.01], ["Rh to 3 Rh; C to 1 Rh (×5)", 0.03], ["Rh to 4 Rh; C to 1 Rh (×6)", 0.04]], "structure_Å": "Rh1 0.00 0.00 2.22; C2 1.47 1.06 3.24; H3 1.82 0.39 4.04; H4 0.90 1.92 3.64; C5 2.44 1.40 2.20; H6 2.63 2.49 2.13; H7 3.39 0.84 2.28; C8 -0.88 -0.27 4.22; H9 -0.77 -1.31 4.53; H10 -0.47 0.47 4.91; C11 -1.87 0.10 3.29; H12 -2.56 -0.64 2.87; H13 -2.22 1.13 3.22; C14 0.18 -1.99 1.99; C15 1.43 -2.78 2.13; H16 2.37 -2.35 2.47; C17 1.08 -4.18 2.24; H18 1.71 -4.94 2.69; C19 -0.40 -4.28 2.24; H20 -0.92 -5.14 2.66; C21 -0.94 -2.95 2.16; H22 -1.92 -2.67 2.53; Rh(s) 0.24 -1.45 0.01; Rh(s) -1.12 0.90 0.01; Rh(s) 1.64 0.89 0.25; Rh(s) 1.63 -3.80 0.18; Rh(s) -1.11 -3.82 0.18"}, "notes_on_the_results": {"doubts": ["It has a ring that lies on the slab, and holds its Rh by only one carbon, so it's well on the way to splitting."]}, "run_times": ["a search for a fragment's poses with the learned potential PET-MAD (122 atoms): 1,241 s on 16 vCPUs (AMD EPYC).", "relaxations with a learned potential, and not DFT (122 atoms): 34 s on one shared H100.", "rev-vdW-DF2 relaxation of a slab, 5 runs (100 to 122 atoms): 59 to 656 s each on 16 vCPUs (AMD EPYC).", "rev-vdW-DF2 single point on a slab, with a search for lower electronic states, 4 runs (100 to 122 atoms): 37 to 1,249 s each on 16 vCPUs (AMD EPYC).", "r²SCAN+rVV10 single point on a slab, with a search for lower electronic states, 2 runs (100 to 122 atoms): 352 to 484 s each on 16 vCPUs (AMD EPYC).", "optB88-vdW single point on a slab, with a search for lower electronic states, 2 runs (100 to 122 atoms): 75 to 228 s each on 16 vCPUs (AMD EPYC).", "RPBE single point on a slab, with a search for lower electronic states, 2 runs (100 to 122 atoms): 57 to 140 s each on 16 vCPUs (AMD EPYC).", "rev-vdW-DF2 force constants of an adsorbate by finite differences in the DFT code, 4 runs (122 atoms): 1,682 to 2,206 s each on 16 vCPUs (AMD EPYC)."]}